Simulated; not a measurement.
{"material": "amorphous Si₂N₂O", "defect": "W in place of Si", "method": "These results are calculated by density functional theory, in the hybrid HSE06 unless a key names another functional. The film is modelled by 6 periodic cells, with no surface, which were chosen from 32 for a low energy, a wide gap and few dangling bonds. First the learned potential PET-MAD-S 1.6 quenched 1 from the melt at about 60 K/ps, with springs to keep hot anions from pairing; learned NEP potentials quenched 5 from the melt at about 4 K/ps and a chosen density, with springs against gas molecules, and the learned PET-MAD-S 1.6 annealed those. r²SCAN then aged each by keeping whichever of over 100 local disturbances lowered it, and r²SCAN+rVV10 relaxed it to zero stress. Plain r²SCAN then relaxed its atoms once more. Each site is a random Si atom of a cell. The film only relaxes about the defect, and isn't melted or annealed with it, so an impurity that was there during growth may be bonded otherwise. Our plane-wave PAW DFT code relaxed each charge at fixed volume and spin, first in r²SCAN (500 eV) from distorted starts and from the neighbouring charges' structures, and then in HSE06 (450 eV) from the best of those, at the k-point (¼, ¼, ¼), with Γ too for the band edges. Spin–orbit coupling and zero-point motion are left out. Charged cells have Kumagai and Oba's correction, and vertical levels that of Gake et al., both in our own code, with the film's dielectric constants from perturbation theory in r²SCAN, at Γ in one to three of its cells.", "known_error": "In our tests, mostly on vacancies, H and main-group guests in oxides and nitrides, a site's thermodynamic level in HSE06 moved by 0.05 eV in VASP at the same structures (root mean square), by 0.2 in a cell four times as large, and by 0.2 with 60% more starts, which moved a mean of six sites by 0.1. Most hardly moved, and a few by 1 eV or more. Those starts moved HSE06's vertical levels by 0.4 eV, and formation energies in both HSE06 and r²SCAN by 0.2, apart from two sites in Si₃N₄. Where we compared them, HSE06's gaps of such cells lay from about 1.5 eV under measured ones (SiO₂ and AlN) to about 1 over (Nb₂O₅), so whether a level near an edge is in a real film's gap isn't settled.", "check_against_measurements": "We found no measured level of an identified defect in an amorphous nitride. In HSE06, eleven vertical levels in amorphous oxides were 0.9 eV from measured absorption, photoemission and detrapping energies (root mean square), which misses our bar of 0.6, though an absorption also has the attraction that these leave out. The error in a change was 1.2 eV, against 2.1 for predicting none. HSE06's thermodynamic levels in two silicate glasses failed against redox potentials in melts: under 80% of pairs were in order, and changes were worse than predicting none. A melt compensates each charge and these cells don't, and the errors follow the defect's charge, by about 1 eV for each unit.", "definitions": "A level is the Fermi level at which two relaxed charges are equal in energy, whatever barrier lies between them. A vertical level keeps the atoms of its first charge, and has no attraction between electron and hole. Each method's edges are its own highest filled and lowest empty levels of the same cell with nothing added. They can be tail states, and they and the film's own traps can lie on the miscoordinated atoms that a fast quench leaves. U is the level at which a charge gains an electron less that at which it loses one. It is given only at sites where every carrier is on or beside the defect, and the spin on the W changes in both steps with no bond between anions made or broken, so its mean needn't be the difference of the mean levels. A carrier counts as spread if under about half of it lies in a sphere of 15 atoms' volume. So small a cell can't hold a shallow, hydrogen-like state. A state with no unpaired electron is spin-restricted. Each method has its own state of each charge, which is the lowest that it found, except that one with a spread carrier has to be 0.7 eV lower to count, and one with a carrier trapped elsewhere 0.5 eV. Charges that weren't tried can be lower, as the film itself can trap further carriers. A bond is any contact within 0.45 Å of the covalent radii's sum that no third atom bridges at over 80°. Formation energies have the Fermi level at the method's own valence edge, and exchange atoms with bcc W and Si. They leave out what the glass itself gained, where undoing the defect shows a gain. If the W held all the change, its formal valence would be the charge plus 4. An atom's spin or share is that in its Voronoi cell.", "charges_tried": ["+2", "+1", "0", "−1"], "site": "3 of 6", "place_angstrom": [9.56, 8.53, 10.86], "bonds_of_the_Si_that_was_there_in_r2scan": "N at 1.72, N at 1.75, N at 1.75, N at 1.76 Å", "the_host_cells_atoms_by_number_of_bonds_in_r2scan": {"N": {"2": 1, "3": 42, "4": 1}, "O": {"2": 22}, "Si": {"4": 44}}, "structure_before_relaxing_made_from_the_r2scan_host": {"lattice_angstrom": [[10.882, 0.043, 0.028], [0.043, 10.531, -0.112], [0.028, -0.112, 10.928]], "positions_angstrom": {"N1": [3.54, 1.75, 7.59], "N2": [4.37, 1.35, 4.31], "N3": [6.91, 5.54, 5.62], "N4": [8.77, 7.48, 9.7], "N5": [7.25, 0.51, 3.97], "N6": [9.35, 7.92, 1.51], "N7": [2.83, 6.59, 3.69], "N8": [6.58, 8.0, 3.61], "N9": [4.87, 3.47, 5.88], "N10": [1.33, 0.74, 10.61], "N11": [2.66, 8.43, 6.0], "N12": [3.5, 10.51, 1.54], "N13": [9.22, 5.3, 0.28], "N14": [0.47, 10.29, 5.78], "N15": [8.69, 10.05, 10.65], "N16": [6.85, 6.48, 1.31], "N17": [10.92, 7.11, 3.71], "N18": [3.89, 5.09, 1.37], "N19": [2.04, 6.16, 10.32], "N20": [1.95, 9.88, 8.11], "N21": [6.34, 1.31, 6.62], "N22": [5.47, 5.63, 9.98], "N23": [1.88, 7.98, 1.6], "N24": [10.77, 5.55, 8.6], "N25": [2.93, 4.0, 3.85], "N26": [4.69, 7.68, 1.34], "N27": [8.09, 1.67, 8.77], "N28": [4.8, 7.43, 5.56], "N29": [6.72, 2.89, 4.08], "N30": [7.58, 9.65, 8.17], "N31": [2.05, 2.85, 5.73], "N32": [10.25, -0.04, 8.55], "N33": [5.35, 5.42, 3.75], "N34": [8.02, 5.11, 8.52], "N35": [9.54, 5.86, 6.01], "N36": [0.86, 2.49, 1.92], "N37": [0.3, 8.65, 10.29], "N38": [3.69, 9.12, 3.49], "N39": [1.55, 3.73, 10.6], "N40": [7.3, 3.44, 10.73], "N41": [10.88, 4.27, 4.09], "N42": [4.73, 9.72, 7.41], "N43": [5.84, 3.13, 8.7], "N44": [8.96, 3.05, 2.29], "O45": [6.29, 0.71, 10.39], "O46": [0.34, 7.77, 7.07], "O47": [1.95, 0.72, 3.89], "O48": [6.03, 8.27, 9.91], "O49": [2.86, 8.91, 10.51], "O50": [10.34, 1.63, 4.09], "O51": [3.95, 7.26, 8.25], "O52": [1.28, 5.48, 6.0], "O53": [9.19, 1.22, 6.46], "O54": [0.64, 2.01, 7.7], "O55": [7.22, 1.41, 1.57], "O56": [8.78, 5.78, 3.1], "O57": [8.95, 8.87, 4.18], "O58": [8.04, 3.49, 6.53], "O59": [10.03, 2.57, 10.71], "O60": [1.28, 5.42, 1.89], "O61": [6.84, 9.31, 5.75], "O62": [6.55, 7.17, 7.9], "O63": [6.74, 9.43, 1.44], "O64": [3.84, 0.51, 9.84], "O65": [0.08, 9.72, 2.98], "O66": [2.2, 4.15, 8.12], "Si67": [9.97, 5.73, 4.25], "Si68": [1.35, 4.88, 9.32], "Si69": [1.69, 7.78, 10.83], "Si70": [1.44, 6.79, 2.74], "Si71": [4.1, 8.18, 6.9], "Si72": [7.39, 8.16, 8.93], "Si73": [6.05, 1.45, 4.75], "Si74": [6.26, 7.97, 1.94], "Si75": [8.14, 5.13, 6.73], "Si76": [8.88, 3.58, 0.58], "Si77": [2.27, 5.05, 0.65], "Si78": [10.57, 2.9, 3.01], "Si79": [2.83, 0.15, 0.1], "Si80": [5.19, 6.1, 0.76], "Si81": [2.08, 2.7, 7.38], "Si82": [3.43, 8.73, 1.81], "Si83": [6.05, 4.27, 4.82], "Si84": [6.04, 6.73, 4.68], "Si85": [7.97, 2.02, 7.12], "Si86": [0.76, 10.09, 9.39], "Si87": [3.78, 5.25, 3.12], "Si88": [1.28, 9.05, 6.69], "Si89": [0.08, 6.16, 6.92], "Si90": [3.43, 7.88, 4.6], "Si91": [3.47, 0.17, 8.29], "Si92": [5.33, 7.04, 9.05], "Si93": [7.73, 2.02, 2.98], "Si94": [10.62, 0.82, 7.11], "Si95": [6.78, 2.12, 9.77], "Si96": [1.5, 4.24, 4.89], "Si97": [6.36, 10.09, 7.05], "Si98": [6.67, 4.49, 9.46], "Si99": [7.17, 0.12, 0.64], "Si100": [3.39, 0.25, 3.37], "Si101": [0.43, 0.3, 4.22], "Si102": [3.54, 2.79, 4.89], "Si103": [10.03, 8.44, 3.06], "Si104": [8.55, 6.32, 1.54], "Si105": [0.7, 2.42, 0.31], "Si106": [5.05, 2.54, 7.3], "Si107": [9.27, 5.8, 9.52], "Si108": [8.68, 0.1, 9.11], "Si109": [7.42, 9.37, 4.25], "W110": [9.56, 8.53, 10.86]}}, "gap_in_hse06_ev": 4.23, "gap_in_r2scan_ev": 3.28, "levels": [{"charges": "+2/+1", "above_valence_edge_in_hse06_ev": 0.02, "below_conduction_edge_in_hse06_ev": 4.21, "above_valence_edge_in_r2scan_ev": -0.45}, {"charges": "+1/0", "above_valence_edge_in_hse06_ev": 1.4, "below_conduction_edge_in_hse06_ev": 2.84, "above_valence_edge_in_r2scan_ev": 0.87}, {"charges": "0/−1", "above_valence_edge_in_hse06_ev": 3.07, "below_conduction_edge_in_hse06_ev": 1.16, "above_valence_edge_in_r2scan_ev": 2.49}], "vertical_levels": [{"from_charge": "+2", "to_charge": "+1", "above_valence_edge_in_hse06_ev": 0.82, "below_conduction_edge_in_hse06_ev": 3.42}, {"from_charge": "+1", "to_charge": "+2", "above_valence_edge_in_hse06_ev": -0.79, "below_conduction_edge_in_hse06_ev": 5.02, "notes_on_hse06": ["Here it lies within the valence band."]}, {"from_charge": "+1", "to_charge": "0", "above_valence_edge_in_hse06_ev": 2.18, "below_conduction_edge_in_hse06_ev": 2.05}, {"from_charge": "0", "to_charge": "+1", "above_valence_edge_in_hse06_ev": 0.59, "below_conduction_edge_in_hse06_ev": 3.64}, {"from_charge": "0", "to_charge": "−1", "above_valence_edge_in_hse06_ev": 3.94, "below_conduction_edge_in_hse06_ev": 0.29}, {"from_charge": "−1", "to_charge": "0", "above_valence_edge_in_hse06_ev": 2.12, "below_conduction_edge_in_hse06_ev": 2.11}], "u_by_charge_in_hse06_ev": {"+1": 1.37, "0": 1.68}, "states_in_hse06": [{"charge": "+2", "unpaired_electrons": 0, "lowest_of_the_charges_tried_at_fermi_levels": "below 0.02 eV", "formation_energy_in_r2scan_ev": 4.22, "correction_included_in_hse06_ev": 1.45, "bonds_of_the_added_W": "N at 1.83, N at 1.86, N at 1.86, N at 1.86 Å", "other_minima": [{"uncorrected_energy_over_this_in_hse06_ev": 0.14, "unpaired_electrons": 2, "carriers": "some trapped elsewhere in the film"}], "unpaired_electrons_tried_in_either_method": [0, 2], "starts": {"HSE06": 2, "r²SCAN": 14}, "largest_force_ev_per_angstrom": 0.015, "relaxed_positions_of_atoms_that_moved_over_0.15_angstrom": {"N15": [8.64, 10.2, 10.66], "O55": [7.05, 1.47, 1.6], "Si99": [7.03, 0.2, 0.67], "Si103": [10.05, 8.41, 3.22]}}, {"charge": "+1", "unpaired_electrons": 1, "carriers": "on or beside the defect", "lowest_of_the_charges_tried_at_fermi_levels": "above 0.02 eV and below 1.40 eV", "formation_energy_in_r2scan_ev": 3.76, "correction_included_in_hse06_ev": 0.46, "bonds_of_the_added_W": "N at 1.86, N at 1.91, N at 1.92, N at 1.93 Å", "atoms_with_most_spin": [{"atom": "W110", "spin": 0.7}], "unpaired_electrons_tried_in_either_method": [1], "starts": {"HSE06": 1, "r²SCAN": 7}, "largest_force_ev_per_angstrom": 0.041, "relaxed_positions_of_atoms_that_moved_over_0.15_angstrom": {"N6": [9.32, 7.88, 1.68], "N15": [8.57, 10.21, 10.67], "N37": [0.46, 8.58, 10.19], "O55": [7.01, 1.48, 1.6], "Si69": [1.84, 7.72, 10.81], "Si99": [7.0, 0.2, 0.65], "Si103": [10.04, 8.4, 3.22]}}, {"charge": "0", "unpaired_electrons": 2, "carriers": "on or beside the defect", "lowest_of_the_charges_tried_at_fermi_levels": "above 1.40 eV and below 3.07 eV", "formation_energy_in_r2scan_ev": 4.63, "bonds_of_the_added_W": "N at 1.94, N at 1.95, N at 1.98, N at 2.00 Å", "atoms_with_most_spin": [{"atom": "W110", "spin": 1.43}, {"atom": "N15", "spin": 0.13, "from_the_added_atom_angstrom": 2.0, "bonds": "Si at 1.71, Si at 1.71, W at 2.00 Å"}], "other_minima": [{"uncorrected_energy_over_this_in_hse06_ev": 0.43, "unpaired_electrons": 0}], "unpaired_electrons_tried_in_either_method": [0, 2], "starts": {"HSE06": 3, "r²SCAN": 14}, "largest_force_ev_per_angstrom": 0.009, "relaxed_positions_of_atoms_that_moved_over_0.15_angstrom": {"N6": [9.28, 7.84, 1.78], "N15": [8.57, 10.26, 10.65], "N37": [0.49, 8.58, 10.16], "O49": [3.0, 8.89, 10.58], "O55": [6.97, 1.47, 1.61], "O57": [8.95, 8.86, 4.39], "Si99": [7.03, 0.21, 0.63], "Si103": [10.01, 8.37, 3.27], "W110": [9.61, 8.58, 10.99]}}, {"charge": "−1", "unpaired_electrons": 3, "carriers": "on or beside the defect", "lowest_of_the_charges_tried_at_fermi_levels": "above 3.07 eV", "formation_energy_in_r2scan_ev": 7.13, "correction_included_in_hse06_ev": 0.06, "bonds_of_the_added_W": "N at 1.95, N at 2.06, N at 2.06, N at 2.07 Å", "atoms_with_most_spin": [{"atom": "W110", "spin": 2.08}, {"atom": "N37", "spin": 0.15, "from_the_added_atom_angstrom": 2.1, "bonds": "Si at 1.68, Si at 1.69, W at 2.06 Å"}, {"atom": "N15", "spin": 0.14, "from_the_added_atom_angstrom": 2.1, "bonds": "Si at 1.69, Si at 1.70, W at 2.07 Å"}, {"atom": "N4", "spin": 0.13, "from_the_added_atom_angstrom": 2.1, "bonds": "Si at 1.68, Si at 1.71, W at 2.06 Å"}], "other_minima": [{"uncorrected_energy_over_this_in_hse06_ev": 0.07, "unpaired_electrons": 1}, {"uncorrected_energy_over_this_in_hse06_ev": 0.16, "unpaired_electrons": 1}], "unpaired_electrons_tried_in_either_method": [1, 3], "starts": {"HSE06": 3, "r²SCAN": 17}, "largest_force_ev_per_angstrom": 0.014, "relaxed_positions_of_atoms_that_moved_over_0.15_angstrom": {"N4": [8.79, 7.49, 9.54], "N6": [9.16, 7.81, 1.96], "N15": [8.58, 10.27, 10.64], "N17": [10.93, 6.99, 3.82], "N37": [0.46, 8.57, 10.09], "O49": [2.98, 8.88, 10.63], "O55": [6.95, 1.46, 1.61], "O56": [8.75, 5.55, 3.19], "O57": [8.94, 8.85, 4.49], "O61": [6.7, 9.36, 5.72], "O65": [0.06, 9.58, 3.13], "Si99": [7.05, 0.2, 0.61], "Si103": [9.98, 8.34, 3.36], "Si104": [8.5, 6.23, 1.67], "W110": [9.56, 8.52, 11.16]}}]}